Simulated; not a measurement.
{"formula": "BaGdO2", "space_group": "R-3m", "property": "shifts of the vibrations at Γ with pressure", "method": {"name": "harmonic modes at Γ, from force constants by displacements in r²SCAN, in cells with 2% less and more volume, with the shape and atoms relaxed, in the same magnetic order", "program": "The DFT code, with our own scripts for the modes and their slopes", "known_error": "In our only test on a metal, Sb, the slope was nearly twice the measured one, while in 14 insulators without moments, half of 62 measured slopes, all under 10 cm⁻¹ per GPa, were met within 0.4."}, "notes": ["A Grüneisen parameter is −d ln ν/d ln V, and a slope is that times the frequency over the bulk modulus, both at zero pressure and 0 K.", "In our tests, two codes' Grüneisen parameters differed by up to 0.15 for lines above 170 cm⁻¹, and mostly by up to 0.4 for those from 90 to 150, and none under 90 was compared. For a line near 90 cm⁻¹ that pressure softens fast, they were −5.9 and −4.4.", "In our tests on 20 non-magnetic metals in r²SCAN, 1.5 times the k-points along each axis changed the highest line's Grüneisen parameter by 3% or less in 18, and by 10 and 14% in the other two.", "The magnetic order lowers the symmetry, and so splits some lines. Their means are given.", "The k-points can move a metal's low modes far: in our tests a denser mesh raised one by half in one metal, and made a large imaginary one real in another.", "The remaining notes are on the crystal's structure and ground state.", "Without a U, r²SCAN can turn an insulating oxide or halide with moments into a metal.", "r²SCAN can choose the wrong magnetic order in a metal."], "caution": "Some of these results are doubtful; see the notes after them.", "structure": {"cell": {"a": 3.581, "c": 18.751}, "sites": [["Ba", "3a", 0, 0, 0], ["Gd", "3b", 0, 0, 0.5], ["O", "6c", 0, 0, 0.2296]], "relaxed_in": "r²SCAN", "starting_structure": "a calculated one from the Alexandria database"}, "values": {"highest_mode_slope_cm-1_per_GPa": 4.8, "highest_mode_gruneisen_parameter": 1.3, "least_gruneisen_parameter_of_modes_from_50_cm-1": 1.3, "modes": [{"frequency_cm-1": 92, "symmetry": "Eu", "allowed_in": "infrared", "gruneisen_parameter": 2.0, "slope_cm-1_per_GPa": 1.8, "kinetic_energy_and_motion": "Ba 55%, Gd 44%"}, {"frequency_cm-1": 148, "symmetry": "A2u", "allowed_in": "infrared", "gruneisen_parameter": 2.2, "slope_cm-1_per_GPa": 3.1, "kinetic_energy_and_motion": "Ba 57%, Gd 40%"}, {"frequency_cm-1": 281, "symmetry": "Eu", "allowed_in": "infrared", "gruneisen_parameter": 2.39, "slope_cm-1_per_GPa": 6.5, "kinetic_energy_and_motion": "O 90%; stretches Gd–O"}, {"frequency_cm-1": 293, "symmetry": "A2u", "allowed_in": "infrared", "gruneisen_parameter": 2.0, "slope_cm-1_per_GPa": 5.6, "kinetic_energy_and_motion": "O 87%"}, {"frequency_cm-1": 343, "symmetry": "Eg", "allowed_in": "Raman", "gruneisen_parameter": 1.5, "slope_cm-1_per_GPa": 5.0, "kinetic_energy_and_motion": "O 100%; stretches Gd–O"}, {"frequency_cm-1": 387, "symmetry": "A1g", "allowed_in": "Raman", "gruneisen_parameter": 1.3, "slope_cm-1_per_GPa": 4.8, "kinetic_energy_and_motion": "O 100%"}], "bulk_modulus_GPa": 104, "percent_change_of_axes_for_1_percent_of_volume": {"a": 0.3, "c": 0.4}}, "ground_state": {"method": "r²SCAN", "program": "dft", "energy_above_hull_meV_per_atom": 90, "magnetic_order": "antiferromagnetic"}, "notes_on_the_results": {"notes": ["If it's really a metal, free electrons largely hide the infrared lines.", "A separate calculation of its harmonic spectrum, by frozen waves, found no imaginary mode at its own wavevectors."]}, "run_times": {"this_property": ["r²SCAN relaxation in a fixed cell, 7 runs (8 atoms, 616 k-points, spin-polarised): from 16 s (1 step) to 31 s (3 steps) on 16 vCPUs (AMD EPYC), summing to 2.7 min.", "r²SCAN finite-difference Γ-point phonons with their ground state, 3 runs (8 atoms, 616 k-points, spin-polarised): 11 to 14 min each on 16 vCPUs (Intel Xeon), summing to 39 min.", "Together these used 11 vCPU-hours."]}}